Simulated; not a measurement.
{"formula": "Ca3CuNi2(PO4)4", "space_group": "C2/c", "property": "orbital make-up of the electronic states", "method": {"name": "r²SCAN+U (U = 3 eV on Cu and 2.4 eV on Ni), with Löwdin's projections of the states", "program": "our DFT code", "known_error": "In our tests on eleven compounds of Cr to Ni, VASP's U, which acts on other orbitals than our DFT code's, gave the d states 1 to 9 points more of the valence edge, in one made the lowest empty state another band's, and moved the d states' centre up by up to 0.4 eV and the anion's p down by up to 0.6 in the five where those were compared, while another choice of orbitals often changes a share by 10 to 60% of itself."}, "notes": ["Our DFT code projects the states on free atoms' orbitals, made orthogonal by Löwdin's method, and our own script averages over energy, so counts and shares are approximate.", "A shell's centre is the mean energy of the middle 80% of its filled states, over all its element's atoms, and its marks are the means around their 10% and 90% points. Its count includes its share of the bonds, so a formally empty shell has one too.", "What a shell has below the lowest energy that is counted, as in the 2s bands of N, O and F, is left out, so its count can be short.", "Energies are from the valence-band top, and states are counted down to −12 eV. A shell may have gaps between its marks, so its centre is a mean and needn't be a level. Weight in a distant band can pull a mark far out, and the centre too.", "The U lowers the filled states of the shell that it acts on and raises the empty ones, so these figures depend on its size.", "The shares of the highest filled and the lowest empty state are means over any states that are degenerate with them. Those within 0.3 eV can differ, since a flatter band nearby can outweigh that state.", "The rest of the states lies in shells that aren't named, such as most elements' outer s, or in no orbital, as between the atoms. Most metals' empty p shells aren't projected on, so their neighbours' counts and shares take in part of that weight.", "The empty d shell of Ca is projected on for the shares, and not for the counts.", "The d shell of Ca is wide enough to take in part of the neighbours' states, so its weight in the filled states can be too high.", "The remaining notes are on the crystal's structure and ground state.", "In our tests on ten oxides and oxychlorides of divalent Cu, the gap in r²SCAN with a U missed measured ones by 0.4 eV on average, and was from 1.0 too narrow to 0.4 too wide.", "r²SCAN+U can choose the wrong magnetic order, or give one to a crystal that really has none.", "Where Cu is beyond divalent, the gap and the moments can be false: r²SCAN with a U gave both to LaCuO₃, whose films are paramagnetic metals (Wang et al., arXiv:2504.07369, 2025)."], "caution": "The crystal's structure or ground state is in some doubt; see the notes after the results.", "values": {"filled_shells": {"Cu 3d": {"electrons_per_atom": 9.2, "centre_eV": -3.49, "lower_mark_eV": -5.9, "upper_mark_eV": -1.8}, "Ni 3d": {"electrons_per_atom": 8.2, "centre_eV": -2.54, "lower_mark_eV": -5.2, "upper_mark_eV": -0.8}, "P 3p": {"electrons_per_atom": 1.0, "centre_eV": -5.15, "lower_mark_eV": -6.6, "upper_mark_eV": -2.5}, "O 2p": {"electrons_per_atom": 5.1, "centre_eV": -3.0, "lower_mark_eV": -6.5, "upper_mark_eV": -0.6}}, "shares_within_0.3_eV_of_the_valence_band_top_percent": {"O 2p": 80, "Ni 3d": 14, "Cu 3d": 2, "Ca 3d": 1, "the rest": 2}, "shares_within_0.3_eV_of_the_conduction_band_bottom_percent": {"Cu 3d": 67, "O 2p": 26, "P 3p": 1, "the rest": 5}, "shares_of_the_highest_filled_state_percent": {"O 2p": 81, "Ni 3d": 16, "Ca 3d": 1, "the rest": 2}, "shares_of_the_lowest_empty_state_percent": {"Cu 3d": 67, "O 2p": 26, "P 3p": 1, "the rest": 6}}, "structure": {"cell": {"a": 17.856, "b": 4.799, "c": 16.811, "beta": 117.87}, "sites": [["Ca", "4e", 0, 0.2049, 0.25], ["Ca", "8f", 0.1552, 0.1948, 0.1386], ["Cu", "4c", 0.25, 0.25, 0], ["Ni", "8f", 0.0968, 0.2081, 0.4671], ["P", "8f", 0.0215, 0.3019, 0.6105], ["P", "8f", 0.2176, 0.2459, 0.3736], ["O", "8f", 0.0169, 0.3753, 0.1204], ["O", "8f", 0.0496, 0.1559, 0.6994], ["O", "8f", 0.0665, 0.2026, 0.9627], ["O", "8f", 0.0912, 0.2556, 0.5813], ["O", "8f", 0.1308, 0.2793, 0.3701], ["O", "8f", 0.217, 0.0669, 0.5478], ["O", "8f", 0.2181, 0.3366, 0.2876], ["O", "8f", 0.2507, 0.0556, 0.8994]], "relaxed_in": "r²SCAN+U (U = 3 eV on Cu and 2.4 eV on Ni)", "starting_structure": "a calculated one from the Open Quantum Materials Database"}, "ground_state": {"method": "r²SCAN+U", "program": "our DFT code", "energy_above_hull_meV_per_atom": 0, "magnetic_order": "antiferromagnetic"}, "notes_on_the_results": {"notes": ["The remaining notes are on the crystal's structure and ground state.", "The electrons with a U may settle in several states, and this is the lowest that a search found in this cell."]}, "run_times": {"this_property": ["Our DFT code, r²SCAN+U single point with density of states, 2 runs (104 atoms, 3×3×3 k-mesh, 168-point k-mesh for the density of states, spin-polarised): 65 to 81 min each on 16 vCPUs (Intel Xeon).", "Of these, the runs added for the analysis of the shells (methods run: r²SCAN+U) used 17 vCPU-hours.", "Of these, the runs added for the analysis of the band edges (methods run: r²SCAN+U) used 22 vCPU-hours.", "A calculation may also rest on runs that weren't added for it."]}}